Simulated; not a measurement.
{"formula": "SrYAuSe2S", "space_group": "Cmcm", "property": "orbital make-up of the electronic states", "method": {"name": "r²SCAN, with Löwdin's projections of the states", "program": "our DFT code", "known_error": "In our tests on 61 crystals, our DFT code and VASP agreed within 0.05 eV on a centre and 1 point on a share nine times in ten, but another choice of orbitals often changes a share by 10 to 60% of itself, and typically moves a centre by 0.1 eV, or by 0.3 for an early metal's d and 0.7 for a metal's p."}, "notes": ["Our DFT code projects the states on free atoms' orbitals, made orthogonal by Löwdin's method, and our own script averages over energy, so counts and shares are approximate.", "A shell's centre is the mean energy of the middle 80% of its filled states, over all its element's atoms, and its marks are the means around their 10% and 90% points. Its count includes its share of the bonds, so a formally empty shell has one too.", "Energies are from the valence-band top, and states are counted down to −12 eV, or −17 for Y 4d, Se 4p and S 3p. A shell may have gaps between its marks, so its centre is a mean and needn't be a level. Weight in a distant band can pull a mark far out, and the centre too.", "The shares of the highest filled and the lowest empty state are means over any states that are degenerate with them. Those within 0.3 eV can differ, since a flatter band nearby can outweigh that state.", "The rest of the states lies in shells that aren't named, such as most elements' outer s, or in no orbital, as between the atoms. At the lowest empty state it is so large that the named shells are a poor description. Most metals' empty p shells aren't projected on, so their neighbours' counts and shares take in part of that weight.", "The empty d shell of Sr is projected on for the shares, and not for the counts.", "The d shells of Sr and Y are wide enough to take in part of the neighbours' states, so their weight in the filled states can be too high.", "These states are calculated without spin–orbit coupling, which would split Au 5d and Se 4p.", "The remaining notes are on the crystal's structure and ground state.", "The gap in r²SCAN is typically 20 to 30% too narrow, by our tests."], "values": {"filled_shells": {"Y 4d": {"electrons_per_atom": 1.9, "centre_eV": null, "lower_mark_eV": null, "upper_mark_eV": -1.2}, "Au 5d": {"electrons_per_atom": 9.6, "centre_eV": -3.95, "lower_mark_eV": -5.2, "upper_mark_eV": -1.3}, "Se 4p": {"electrons_per_atom": 4.9, "centre_eV": -2.51, "lower_mark_eV": -4.7, "upper_mark_eV": -0.8}, "S 3p": {"electrons_per_atom": 5.0, "centre_eV": -3.29, "lower_mark_eV": -5.4, "upper_mark_eV": -0.9}}, "shares_within_0.3_eV_of_the_valence_band_top_percent": {"Se 4p": 44, "S 3p": 29, "Au 5d": 21, "Sr 4d": 2, "Y 4d": 2, "the rest": 2}, "shares_within_0.3_eV_of_the_conduction_band_bottom_percent": {"Y 4d": 53, "Sr 4d": 14, "Se 4p": 8, "Au 5d": 3, "S 3p": 3, "the rest": 18}, "shares_of_the_highest_filled_state_percent": {"Se 4p": 45, "S 3p": 33, "Au 5d": 21, "Sr 4d": 1, "the rest": 1}, "shares_of_the_lowest_empty_state_percent": {"Se 4p": 14, "Y 4d": 13, "S 3p": 6, "the rest": 67}}, "structure": {"cell": {"a": 4.121, "b": 13.642, "c": 10.404}, "sites": [["Sr", "4c", 0, 0.2554, 0.25], ["Y", "4a", 0, 0, 0], ["Au", "4c", 0, 0.5279, 0.25], ["Se", "8f", 0, 0.3551, 0.5541], ["S", "4c", 0, 0.9169, 0.25]], "relaxed_in": "r²SCAN", "starting_structure": "a calculated one from the Open Quantum Materials Database"}, "ground_state": {"method": "r²SCAN", "program": "our DFT code", "energy_above_hull_meV_per_atom": 73, "magnetic_order": "none"}, "notes_on_the_results": {"notes": ["Part of Y 4d lies far down, among the s bands, which pull its lower mark down to −11.0 eV, and can pull its centre too, which comes out at −3.53 eV, so neither is given as a value."]}, "run_times": {"this_property": ["Our DFT code, r²SCAN single point with density of states, 2 runs (12 atoms, 147 k-points, 1,176-point k-mesh for the density of states): 32 to 35 s each on 16 vCPUs (AMD EPYC).", "Of these, the runs added for the analysis of the shells (methods run: r²SCAN) used 8.5 vCPU-minutes.", "Of these, the runs added for the analysis of the band edges (methods run: r²SCAN) used 9.3 vCPU-minutes.", "A calculation may also rest on runs that weren't added for it."]}}